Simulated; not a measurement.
{"reaction": "Zn(NEt2)2 → Zn(NHEt)(NEt2) + C2H4", "what": "Loss of an alkene from NEt2 in bis(diethylamido)zinc, in the gas", "ligands": {"NEt2": "diethylamido", "NHEt": "ethylamido"}, "about": "Each species is calculated as one uncharged molecule in vacuum, in its lowest form found, whatever its form in a real solid, liquid or vapour. Molecules are chosen to fill series, and some have never been made.", "series": ["Loss of an alkene from NEt2 in M(NEt2)2, in the gas", "Loss of an alkene from X in ZnX2, in the gas", "Loss of an alkene from NEt2 in Zn(NEt2)Z, in the gas"], "method": {"program": "The DFT code, in Gaussian basis sets, with all electrons and scalar relativity (X2C).", "structures": "Shapes, conformers and spins were searched with the learned potential OrbMol-v2. The lowest few of each spin were then relaxed in PBE0-D3(BJ), which also gave the harmonic vibrations. That used x2c-TZVPPall on C and H, and the energies' basis on other atoms.", "energies": "Single points on those structures, each with a search for lower electronic states, in x2c-TZVPPall (quadruple zeta from K on) with added diffuse functions, and with no counterpoise correction. Open shells are unrestricted, and so is a singlet where that lowers it. Each species has the spin that is lowest in ωB97M-V, which is the main method. ωB97M(2) is a double hybrid.", "CCSD(T)": "On restricted Hartree–Fock orbitals, in x2c-TZVPPall, plus MP2's change on going to x2c-QZVPPall with added diffuse functions. Hf to Hg instead have cc-pwCVTZ-PP and cc-pwCVQZ-PP, with core potentials. The valence is correlated, with any shells just under it, and the rest is frozen. It isn't extrapolated to a complete basis.", "thermal_terms": "An ideal gas at 1 bar, of rigid rotors with PBE0-D3(BJ)'s unscaled harmonic vibrations. The entropy of modes under about 100 cm⁻¹ is damped by Grimme's formula. Only one conformer counts, so entropies and free energies of floppy molecules are rough. All the methods share these terms, and the spin–orbit shift.", "charges_and_bond_orders": "Intrinsic charges and spin populations come from the DFT code's own form of intrinsic atomic orbitals, and bond orders are Wiberg–Mayer indices in similar orbitals.", "spin_orbit_coupling": "Only degenerate radicals' first-order lowering is counted, from their PBE0 orbitals, or for a free atom from the DFT code's built-in PBE atom."}, "check_against_measurements": "This kind of step is unchecked, as the check had no such case. On 16 measured enthalpies of reductive elimination (of H2, CH4, SiH4 or a halogen, mostly from groups 13 and 14), ωB97M-V is off by a mean of 11 kJ/mol (3.7%), and passes the marks that were set beforehand.", "check_of_the_search": "Of 139 random reactions that were searched again, with 2.5 times the effort and other random starts, 0 of 263 species and 2 of 32 saddles came out over 4 kJ/mol lower. The largest fall in a barrier was 41 kJ/mol (13%). The reaction enthalpies moved by a mean of 0.1 kJ/mol (0.04%). That leaves out 1 whose repeat hadn't ended.", "products_less_reactants": {"enthalpy_at_298_K_kJ_per_mol": {"ωB97M-V": 82.9, "PBE0-D3(BJ)": 97.0, "r²SCAN-D4": 90.0, "ωB97M(2)": 85.9, "CCSD(T)": 82.7}, "agreement": "The 5 values agree on its sign. They span 14 kJ/mol, or 17% of ωB97M-V's.", "its_parts_kJ_per_mol": {"ωB97M-V electronic energy": 92.4, "spin–orbit shift": 0.0, "PBE0-D3(BJ) zero-point energy": -12.8, "heating to 298 K": 3.3}, "PBE0-D3(BJ)_entropy_at_298_K_J_per_mol_K": 179, "ωB97M-V_Gibbs_energy_at_1_bar_kJ_per_mol": {"298 K": 30, "500 K": -8, "700 K": -45}, "D3(BJ)_dispersion's_part_of_PBE0's_value_kJ_per_mol": 13.0}, "barrier": {"path": "One step, in the reactant's spin, in which a hydrogen moves from the alkyl group's second carbon to the ligand's donor atom, whose bond to that group breaks. No other mechanism was searched, and one may be faster.", "search": "It's the lowest found in 48 tries with the learned potential OrbMol-v2, refined in PBE0-D3(BJ). It was followed downhill to both sides in PBE0-D3(BJ) too.", "check_against_measurements": "This kind of step is unchecked, as the check had no such case. A check on 9 measured activation energies (of β-hydride elimination from alkyls of B, Al and Ga, and of the decay of SiH4, Si2H6 and GeH4) missed its marks, as only 5 gave a saddle in PBE0. With ωB97M-V added for such saddles, 9 of the same cases give one, and ωB97M-V is off by a mean of 10 kJ/mol (6.3%), and most on Si2H6, whose saddle lies under its products. Its changes between like molecules are 83% off, and too few are clear for a verdict.", "from_the_separate_reactants_to_the_saddle_without_tunnelling": {"enthalpy_at_298_K_kJ_per_mol": {"ωB97M-V": 267.3, "PBE0-D3(BJ)": 257.7, "r²SCAN-D4": 254.0, "ωB97M(2)": 267.7, "CCSD(T)": 264.6}, "agreement": "The 5 values agree on its sign. They span 14 kJ/mol, or 5% of ωB97M-V's.", "its_parts_kJ_per_mol": {"ωB97M-V electronic energy": 282.5, "spin–orbit shift": 0.0, "PBE0-D3(BJ) zero-point energy": -14.5, "heating to 298 K": -0.7}, "PBE0-D3(BJ)_entropy_at_298_K_J_per_mol_K": 13, "ωB97M-V_Gibbs_energy_at_1_bar_kJ_per_mol": {"298 K": 264, "500 K": 261, "700 K": 258}, "D3(BJ)_dispersion's_part_of_PBE0's_value_kJ_per_mol": -0.8}, "saddle_in_PBE0-D3(BJ)": {"imaginary_wavenumber_cm⁻¹": 1065, "breaking": [{"bond": "C–H", "length_Å": 1.694, "order": 0.31}, {"bond": "N–C", "length_Å": 1.546, "order": 0.88}], "forming": [{"bond": "N–H", "length_Å": 1.153, "order": 0.56}], "moving_hydrogen's_intrinsic_charge_e": 0.27, "centre's_intrinsic_charge_e": 1.3, "atoms_Å": "Zn 0.000 0.000 0.000; C 0.381 1.734 -2.402; C -0.620 0.641 -2.706; N -0.842 -0.217 -1.575; C -1.794 -1.272 -1.802; C -1.979 -2.140 -0.577; H 0.033 2.365 -1.578; H 1.352 1.309 -2.127; H 0.540 2.381 -3.265; H -1.569 1.102 -3.027; H -0.264 0.055 -3.569; H -2.769 -0.851 -2.095; H -1.473 -1.903 -2.646; H -2.707 -2.932 -0.756; H -2.341 -1.550 0.272; H -1.037 -2.620 -0.290; C 1.685 -2.044 1.817; C 1.910 -0.568 2.058; N 0.726 0.234 1.708; C 0.866 1.697 2.187; C 0.135 1.632 3.485; H 0.811 -2.399 2.367; H 2.549 -2.623 2.147; H 1.531 -2.261 0.755; H 2.102 -0.386 3.122; H 2.777 -0.210 1.500; H 0.416 2.341 1.423; H 1.932 1.930 2.234; H 0.741 1.807 4.373; H 0.035 0.174 2.629; H -0.785 2.213 3.519"}}, "rates": {"method": "Transition-state theory for this one path, with no tunnelling or recrossing. It's capped where the step or its reverse would outrun the collisions of hard spheres 5 Å across. It's the forward rate alone, in the high-pressure limit, so a small molecule at a reactor's pressure can be far slower, and a surface far faster. The rates aren't checked against measurements, and an error of 10 kJ/mol changes one 8-fold at 300 °C. The methods share their entropies, whose error can be tenfold too, and isn't in the spread.", "200 °C": {"log10_of_the_rate_per_s": {"ωB97M-V": -15.8, "PBE0-D3(BJ)": -14.8, "r²SCAN-D4": -14.4, "ωB97M(2)": -15.9, "CCSD(T)": -15.5}, "spread_across_methods_in_powers_of_ten": 1.5, "in_ωB97M-V": {"set_by": "the saddle", "ΔH_kJ_per_mol": 268, "log10_of_the_prefactor_of_exp(−ΔH/RT)_per_s": 13.7}}, "300 °C": {"log10_of_the_rate_per_s": {"ωB97M-V": -10.6, "PBE0-D3(BJ)": -9.7, "r²SCAN-D4": -9.4, "ωB97M(2)": -10.6, "CCSD(T)": -10.3}, "spread_across_methods_in_powers_of_ten": 1.3, "in_ωB97M-V": {"set_by": "the saddle", "ΔH_kJ_per_mol": 268, "log10_of_the_prefactor_of_exp(−ΔH/RT)_per_s": 13.8}}, "400 °C": {"log10_of_the_rate_per_s": {"ωB97M-V": -6.9, "PBE0-D3(BJ)": -6.2, "r²SCAN-D4": -5.9, "ωB97M(2)": -6.9, "CCSD(T)": -6.7}, "spread_across_methods_in_powers_of_ten": 1.1, "in_ωB97M-V": {"set_by": "the saddle", "ΔH_kJ_per_mol": 268, "log10_of_the_prefactor_of_exp(−ΔH/RT)_per_s": 13.9}}}, "species": [{"species": "Zn(NEt2)2", "name": "bis(diethylamido)zinc", "formula": "C8H20N2Zn", "spin": "singlet", "starts_relaxed": {"by the learned potential": 52, "by DFT, until clearly higher": 1}, "in_PBE0-D3(BJ)": {"bonds_to_the_centre": [{"ligand": "NEt2", "count": 2, "distances_Å": {"Zn–N": 1.801}, "bond_order": 0.53, "relaxed_force_constant_N_per_m": 347, "ligand's_intrinsic_charge_e": -0.67}], "angles_degrees": {"N–Zn–N": [180]}, "centre's_charge_e": {"intrinsic": 1.34, "Bader": 1.07}, "dipole_moment_D": 0.01, "highest_filled_level_eV": -5.58, "orbital_gap_eV": 5.37, "zero_point_energy_kJ_per_mol": 723.9, "entropy_at_298_K_J_per_mol_K": 520, "strongest_harmonic_infrared_bands_[cm⁻¹,km/mol]": [[1228, 154], [1252, 182], [2941, 566], [2943, 231], [3123, 157]], "atoms_Å": "Zn 0.000 0.000 0.000; C 0.384 1.466 -2.598; C -0.771 0.494 -2.704; N -0.997 -0.228 -1.482; C -2.091 -1.156 -1.560; C -2.306 -1.910 -0.266; H 0.200 2.210 -1.816; H 1.316 0.944 -2.359; H 0.536 2.002 -3.536; H -1.679 1.048 -2.995; H -0.573 -0.206 -3.533; H -3.023 -0.628 -1.825; H -1.922 -1.882 -2.373; H -3.141 -2.607 -0.349; H -2.528 -1.223 0.556; H -1.416 -2.488 0.003; C 2.443 -1.599 0.718; C 2.159 -0.561 1.780; N 0.994 0.227 1.484; C 0.706 1.220 2.481; C -0.517 2.043 2.143; H 1.605 -2.295 0.616; H 3.330 -2.184 0.964; H 2.616 -1.129 -0.255; H 2.042 -1.067 2.753; H 3.044 0.089 1.890; H 1.568 1.898 2.608; H 0.557 0.744 3.465; H -0.717 2.789 2.914; H -1.405 1.409 2.058; H -0.384 2.573 1.195"}}, {"species": "Zn(NHEt)(NEt2)", "name": "(diethylamido)(ethylamido)zinc", "formula": "C6H16N2Zn", "spin": "singlet", "starts_relaxed": {"by the learned potential": 44, "by DFT, until clearly higher": 3}, "in_PBE0-D3(BJ)": {"bonds_to_the_centre": [{"ligand": "NHEt", "count": 1, "distances_Å": {"Zn–N": 1.793}, "bond_order": 0.56, "relaxed_force_constant_N_per_m": 331, "ligand's_intrinsic_charge_e": -0.67}, {"ligand": "NEt2", "count": 1, "distances_Å": {"Zn–N": 1.8}, "bond_order": 0.53, "relaxed_force_constant_N_per_m": 348, "ligand's_intrinsic_charge_e": -0.67}], "angles_degrees": {"N–Zn–N": [178]}, "centre's_charge_e": {"intrinsic": 1.34, "Bader": 1.06}, "dipole_moment_D": 0.25, "highest_filled_level_eV": -5.62, "orbital_gap_eV": 5.38, "zero_point_energy_kJ_per_mol": 576.9, "entropy_at_298_K_J_per_mol_K": 480, "strongest_harmonic_infrared_bands_[cm⁻¹,km/mol]": [[2943, 226], [2947, 165], [2967, 103], [3094, 90], [3124, 113]], "atoms_Å": "Zn 0.000 0.000 0.000; C -0.968 1.801 2.296; C -1.179 0.337 2.617; N -0.564 -0.512 1.623; H -1.419 2.058 1.331; H 0.098 2.036 2.246; H -1.421 2.444 3.052; H -0.755 0.134 3.610; H -2.261 0.152 2.701; H -0.663 -1.492 1.830; C -1.649 0.256 -2.506; C -0.202 0.595 -2.785; N 0.622 0.508 -1.610; C 2.000 0.838 -1.852; C 2.844 0.759 -0.599; H -2.076 0.938 -1.764; H -1.747 -0.766 -2.127; H -2.254 0.332 -3.411; H -0.149 1.611 -3.212; H 0.178 -0.077 -3.573; H 2.080 1.855 -2.273; H 2.429 0.167 -2.616; H 2.831 -0.251 -0.179; H 2.477 1.452 0.165; H 3.884 1.016 -0.807"}}, {"species": "C2H4", "name": "ethylene", "formula": "C2H4", "smiles": "C=C", "spin": "singlet"}], "run_times": ["search over shapes, conformers and spins, with the learned potential OrbMol-v2, 3 runs (6 to 31 atoms): 14 to 219 s each on 4 vCPUs (AMD EPYC).", "PBE0-D3(BJ) relaxations and vibrations, in the DFT code (31 atoms): 205 s on 16 vCPUs (AMD EPYC).", "single points in four functionals, with PBE0's charges and bond orders, in the DFT code, 2 runs (31 atoms): 132 to 158 s each on 16 vCPUs (AMD EPYC).", "PBE0-D3(BJ) relaxations and vibrations, in the DFT code (25 atoms): 508 s on 8 vCPUs (AMD EPYC).", "single points in four functionals, with PBE0's charges and bond orders, in the DFT code (25 atoms): 194 s on 8 vCPUs (AMD EPYC).", "PBE0-D3(BJ) relaxations and vibrations, in the DFT code (6 atoms): 10 s on 4 vCPUs (AMD EPYC).", "single points in four functionals, with PBE0's charges and bond orders, in the DFT code (6 atoms): 17 s on 4 vCPUs (AMD EPYC).", "CCSD(T) in a triple-zeta basis, and MP2 in a quadruple-zeta one, in the DFT code, 3 runs (25 to 31 atoms): 30 to 48 s each on one H200.", "CCSD(T) in a triple-zeta basis, and MP2 in a quadruple-zeta one, in the DFT code (6 atoms): 5 s on 4 vCPUs (AMD EPYC).", "search for the saddle point, with the learned potential OrbMol-v2 (31 atoms): 498 s on 4 vCPUs (Intel Xeon).", "PBE0-D3(BJ) saddle search and vibrations, in the DFT code (31 atoms): 677 s on 16 vCPUs (AMD EPYC)."]}